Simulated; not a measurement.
{"formula": "Ba3Ir3In", "space_group": "Cmcm", "property": "orbital make-up of the electronic states", "method": {"name": "r²SCAN, with Löwdin's projections of the states", "program": "our DFT code", "known_error": "In our tests on 61 crystals, our DFT code and VASP agreed within 0.05 eV on a centre and 1 point on a share nine times in ten, but another choice of orbitals often changes a share by 10 to 60% of itself, and typically moves a centre by 0.1 eV, or by 0.3 for an early metal's d and 0.7 for a metal's p."}, "notes": ["Our DFT code projects the states on free atoms' orbitals, made orthogonal by Löwdin's method, and our own script averages over energy, so counts and shares are approximate.", "A shell's centre is the mean energy of the middle 80% of its filled states, over all its element's atoms, and its marks are the means around their 10% and 90% points. Its count includes its share of the bonds, so a formally empty shell has one too.", "Energies are from the Fermi level, and states are counted down to −12 eV, or −17 for Ba 5p, In 5s and In 5p. A shell may have gaps between its marks, so its centre is a mean and needn't be a level. Weight in a distant band can pull a mark far out, and the centre too.", "Densities of states are of both spins, and are converged to about 5%, except beside narrow peaks and in dips. Those at the Fermi level are averaged over about 0.1 eV, so beside a steep edge they take in its tail.", "The rest of the states lies in shells that aren't named, such as most elements' outer s, or in no orbital, as between the atoms. Most metals' empty p shells aren't projected on, so their neighbours' counts and shares take in part of that weight.", "The empty d shell of Ba is projected on for the shares, and not for the counts.", "The d shell of Ba is wide enough to take in part of the neighbours' states, so its weight at the Fermi level can be too high.", "These states are calculated without spin–orbit coupling, which would split Ba 5p, In 5p and Ir 5d."], "structure": {"cell": {"a": 4.587, "b": 11.758, "c": 14.456}, "sites": [["Ba", "4c", 0, 0.0173, 0.25], ["Ba", "8f", 0, 0.2742, 0.6093], ["Ir", "4c", 0, 0.3413, 0.25], ["Ir", "8f", 0, 0.433, 0.0939], ["In", "4a", 0, 0, 0]], "relaxed_in": "r²SCAN", "starting_structure": "a calculated one from the Alexandria database"}, "values": {"filled_shells": {"Ba 5p": {"electrons_per_atom": 6.0, "centre_eV": -13.74, "lower_mark_eV": -14.2, "upper_mark_eV": -13.3}, "Ir 5d": {"electrons_per_atom": 8.3, "centre_eV": -2.32, "lower_mark_eV": -3.9, "upper_mark_eV": -0.9}, "In 5s": {"electrons_per_atom": 1.5, "centre_eV": -5.93, "lower_mark_eV": -7.0, "upper_mark_eV": -2.3}, "In 5p": {"electrons_per_atom": 2.4, "centre_eV": -2.55, "lower_mark_eV": -6.7, "upper_mark_eV": -0.5}}, "states_at_the_fermi_level_per_eV_per_atom": 0.53, "mean_states_per_eV_per_atom_in_ranges_from_the_fermi_level": {"−1.5 to 0 eV": 0.76, "−0.3 to 0 eV": 0.47, "0 to 0.3 eV": 0.72, "0 to 1.5 eV": 0.77}, "shares_at_the_fermi_level_percent": {"Ir 5d": 57, "Ba 5d": 23, "In 5p": 8, "In 5s": 1, "the rest": 12}, "states_at_the_fermi_level_per_eV_per_atom_of_its_element": {"Ba 5d": 0.28, "Ir 5d": 0.7, "In 5s": 0.033, "In 5p": 0.28}}, "ground_state": {"method": "r²SCAN", "program": "our DFT code", "energy_above_hull_meV_per_atom": 98, "magnetic_order": "none"}, "notes_on_the_results": {"notes": ["Within 1.5 eV of the Fermi level the density of states, per eV and atom and averaged over about 0.1 eV, is highest (1.20) at −1.10 eV. It stays above half of that from −1.48 to −0.48 eV. Within 1.5 eV of the Fermi level it is lowest (0.42) at −0.30 eV."]}, "run_times": {"this_property": ["Our DFT code, r²SCAN single point with density of states, 2 runs (14 atoms, 192 k-points, 1,125-point k-mesh for the density of states): 43 to 99 s each on 16 vCPUs.", "Of these, the runs added for the analysis of the shells (methods run: r²SCAN) used 11 vCPU-minutes.", "Of these, the runs added for the analysis of the Fermi level (methods run: r²SCAN) used 26 vCPU-minutes.", "A calculation may also rest on runs that weren't added for it."]}}